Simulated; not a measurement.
{"step": "AlH3(N(CH3)3)* → AlH3* + N(CH3)3*", "covered_by": "F*, 12 in the cell, or 11.6 a nm²", "face": "Ir(111)", "about": "Part of a network of reactions for the thermal atomic layer deposition of Ir on itself. In rev-vdW-DF2's tests of this slab with Cl, CO and an adatom, a finer k-mesh than the energies' moved an energy of adsorption by up to 0.02 eV (1.0%), a wider cell (where the site was the same) by 0.05 eV (2.3%), and more held layers by 0.06 eV (2.9%), where the percentages are of those energies' mean size.", "method": "Plane-wave PAW DFT in our DFT code. rev-vdW-DF2 made the structures and vibrations, from starts that learned potentials proposed, and r²SCAN+rVV10, optB88-vdW and RPBE are single points on those structures. optB88-vdW is close kin to rev-vdW-DF2, so their agreement shows little. RPBE has no dispersion, so it binds large fragments too weakly, to the slab and to each other. A star marks what is adsorbed. Energies are electronic, with no zero-point energy unless they say so. PET-MAD ran with D3 dispersion. The slab is Ir96, with its lowest 64 atoms held, in a cell of 1.03 nm² by 32.5 Å, with a dipole correction. Its k-mesh is 2×2 shifted for structures and 3×3 shifted for energies, which are extrapolated from a Gaussian smearing of 0.2 eV. Each energy had a search for lower electronic states. rev-vdW-DF2's also tested for a magnet, and the other methods have spin only where it found one. In a bond or a structure the slab's atoms are marked (s) and the layer's (l), and z is from the slab's highest atom under the layer alone. Atoms count as bonded within 1.22 times the sum of their covalent radii plus 0.1 Å, and hollows of different stacking aren't told apart. Wavenumbers are with the slab held still, so by the reduced mass the stretch of a bond to one of its atoms is too low, by up to about half where that atom is much the lighter. The layer is held still too, so the stretch of a heavy atom's bond to one of its light atoms can be several times too low. The layer's copies are spectators, and whatever the equation names is added to them. Every structure has that same count, which stay whole on the slab but are arranged anew, and its energy is taken against the layer alone, as its own search arranged it, which needn't be the lowest way. What is added can squeeze the spectators into the rest of a small cell, which can cost more than on a wide face at this coverage. Only a metal atom that is added, bare or in a complex, may bond to spectators, and not if one of its ligands is their like. Any other bond to one counts as another species, and so as another step. Whether such a layer would form, or last at a process's temperature, isn't tested here. Each reactant and product is at its lowest found, in a cell of its own with the whole layer. But AlH3(N(CH3)3)* was sought by landing the free molecule, so a lower form may lie behind a barrier. A path may pass through such a form, and the values still count from the given one.", "the_layer_alone_in_rev-vdW-DF2": {"copies_by_their_bonds": {"F to 1 Ir": 12}}, "search": "The learned potential PET-MAD began 36 scans and 80 guesses with the bonds half made, tried tops in 64 further arrangements of the spectators, and refined the lowest. DFT tried 2 of its lowest paths, and a lower one may exist. Moves between sites, of the spectators too, are taken to be faster than the step.", "known_errors": ["Against 15 barriers of small molecules on Ru, Rh, Ir and NiAl, derived from measurements (three are those of functionals that match molecular beams, one of them RPBE), the mean absolute error was 0.41 eV (46% of the mean size) in rev-vdW-DF2, 0.50 (55%) in r²SCAN+rVV10, 0.35 (39%) in optB88-vdW and 0.16 (18%) in RPBE. On average rev-vdW-DF2 put the 7 from the gas 0.56 eV (77%) too low, the 5 splittings on the surface 0.29 eV (31%) too low and the 3 recombinations 0.28 eV (22%) too high. In rev-vdW-DF2, 29 differences between them of over 0.2 eV (0.87 on average) were 58% off, and 86% had the right sign. So rev-vdW-DF2 missed our pass mark (0.2 eV and 25%, with differences under 50% off and 85% right in sign). RPBE met it. Trends between faces are barely tested. No measured case had a halogen, a precursor or a large ligand, or was on Mo or a silicide.", "In all 26 whole reactions that were checked against tabulated enthalpies (of metal halides, carbonyls and RuO₄), all four methods put the way from the gaseous precursor to the film too far uphill, by a mean 1.6 to 1.9 eV a molecule (47% to 57% of the mean size). Their spread doesn't show this error, and how it's shared among the steps is unknown.", "That check is of clean faces. Among spectators only two values were checked, water's binding among O on Ru and CO's barrier to burning among O on Rh (with 0.44 of a layer, against the measured 0.5), and the mean absolute error was 0.18 eV (20% of the mean size) in rev-vdW-DF2, 0.33 (37%) in r²SCAN+rVV10, 0.18 (21%) in optB88-vdW and 0.27 (30%) in RPBE. These are too few for a pass.", "A lower arrangement may exist. A fragment that is no step's reactant has seldom had such a start.", "Of 161 random states and tops on covered faces, a search twice as long from another seed found one lower by over 0.1 eV for 29 (18%), by 1.12 eV at most, and only a higher one for 25. It found one for 1 of the 2 that had none.", "In 14 random cases with no spin in the narrower cells, VASP's r²SCAN+rVV10 gave the saddles' heights over their two ends within 0.008 eV of this program's on average (1.0% of their mean size), and 0.04 eV at worst."], "outcome": "On the lowest proposed path DFT couldn't converge this step's saddle, so the barrier is only an estimate, which may be too high or too low. The top is no stationary point: DFT relaxed it with its reacting coordinates held where PET-MAD's path was highest, and with springs on any other bond within the adsorbate that was about to part. Its distances from the slab were held too, as a first relaxation slid away from that point or was otherwise unsound. ", "in_rev-vdW-DF2": {"apart": {"AlH3(N(CH3)3)*": "Al to 3 Ir; H to 1 Ir (×3)"}, "at_the_top": {"bonds_to_the_slab_Å": {"Al1–Ir(s)": [2.41, 2.41, 2.43], "H15–Ir(s)": [1.67], "H16–Ir(s)": [1.68], "H17–Ir(s)": [1.68]}, "own_bonds_Å": {"C2–N6": 1.45, "N6–C7": 1.45, "N6–C11": 1.45, "Al1–H15": 1.85, "Al1–H16": 1.85, "Al1–H17": 1.85}, "bader_charge_e": 1.6, "bader_charges_e": {"Al1": 2.05, "C2": 0.34, "N6": -0.98, "C7": 0.34, "C11": 0.34}, "work_function_eV": {"the_layer_alone": 8.29, "with_it": 5.61}, "wavenumbers_cm-1": "75i 26 34 49 83 89 214 225 236 251 251 277 346 410 416 494 501 514 799 860 882 900 1021 1023 1041 1079 1079 1149 1268 1269 1397 1398 1424 1427 1427 1429 1449 1454 1455 1741 1748 1757 2846 2846 2856 2993 2995 2996 3041 3043 3045", "to_the_nearest_spectators_Å": ["H16–F(l) 2.50", "H16–F(l) 2.51", "H15–F(l) 2.51"]}}, "notes": ["The clean face's top is no saddle."], "doubts": ["The barrier to getting through the layer from the gas has no estimate here, and may be what limits this step.", "Some of these results are doubtful; see the notes after them."], "notes_on_the_results": {"doubts": ["On PET-MAD 16 of 56 starts of AlH3(N(CH3)3)* broke up, so it may split where it reaches the slab, as most of those starts put it in a ready hole in the layer. Its state is only the lowest that stayed whole."]}, "run_times": ["a search for a fragment's layers with the learned potential PET-MAD (118 atoms): 2,085 s on 16 vCPUs (AMD EPYC).", "anneals by molecular dynamics, and relaxations with a learned potential, and not DFT (108 atoms): 127 s on one shared H100.", "relaxations with a learned potential, and not DFT (108 atoms): 1 s on one shared H100.", "rev-vdW-DF2 relaxation of a slab in our DFT code, 4 runs (108 atoms): 71 to 156 s each on 16 vCPUs (AMD EPYC).", "rev-vdW-DF2 single point on a slab in our DFT code, with a search for lower electronic states, 4 runs (108 to 125 atoms): 63 to 2,862 s each on 16 vCPUs (AMD EPYC, Intel Xeon).", "a search for a fragment's poses with the learned potential PET-MAD (113 atoms): 2,632 s on 16 vCPUs (Intel Xeon).", "a search for a step's saddles with the learned potential PET-MAD, 2 runs (113 to 125 atoms): 2,803 to 3,068 s each on 16 vCPUs (AMD EPYC).", "a search for a fragment's poses among spectators with the learned potential PET-MAD (125 atoms): 2,131 s on 16 vCPUs (Intel Xeon).", "rev-vdW-DF2 search for a saddle and its ends in our DFT code, with the learned potential PET-MAD choosing the steps (125 atoms): 1,727 s on 16 vCPUs (AMD EPYC).", "r²SCAN+rVV10 single point on a slab in our DFT code, with a search for lower electronic states, 2 runs (108 to 125 atoms): 402 to 513 s each on 16 vCPUs (Intel Xeon).", "optB88-vdW single point on a slab in our DFT code, with a search for lower electronic states, 2 runs (108 to 125 atoms): 131 to 152 s each on 16 vCPUs (AMD EPYC, Intel Xeon).", "RPBE single point on a slab in our DFT code, with a search for lower electronic states, 2 runs (108 to 125 atoms): 189 to 198 s each on 16 vCPUs (Intel Xeon).", "rev-vdW-DF2 relaxation of a held top in our DFT code, with the learned potential PET-MAD choosing the steps (125 atoms): 462 s on 16 vCPUs (Intel Xeon).", "rev-vdW-DF2 force constants of an adsorbate by finite differences in our DFT code, 3 runs (125 atoms): 1,019 to 3,217 s each on 16 vCPUs (AMD EPYC, Intel Xeon)."]}